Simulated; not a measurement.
{"material": "amorphous Si₀.₈Zr₀.₂O₂ on 4H-SiC", "family": "amorphous insulators on GaN and silicon carbide", "design": {"channel": "4H-SiC", "host": "Si", "guest": "Zr", "share": 0.2, "nitrogen": 0}, "what": "one cell of amorphous Si₀.₈Zr₀.₂O₂", "formula": "Zr7O70Si28", "method": "Quenched from the melt with the learned potential PET-MAD, which also gave the vibrations, and relaxed with its cell in r²SCAN (our DFT code). The gap with vibrations is from one snapshot, so its difference from the gap at rest is noisy. A gap is at Γ. It passes over one filled level for every 20 anions, and up to as many empty ones that are spread over fewer than ten atoms. The optical permittivity is from r²SCAN in VASP.", "check_against_measurements": {"summary": "Barriers for holes were compared with 18 photoemission values from three groups, mostly of simple oxides on GaN. A change of insulator within one group's values was 0.63 eV off, against 1.03 eV for predicting no change, but among the metal oxides alone it was hardly better than predicting no change. Barriers for electrons failed the same check (1.6 eV off, no better than no change), and oxynitrides, the interface's own dipole and the other properties are unchecked.", "properties": {"barrier for holes": {"bar": "missed, with an error in a change of 0.63 eV, where 0.5 was allowed and predicting no change gives 1.03", "least_change_taken_as_resolved": "0.65 eV"}}, "failed": {"barrier for electrons": "an error in a change of 1.63 eV, against a bar of 0.50 and 1.60 for predicting no change"}}, "known_limit": "Against 12 measured cases on GaN and SiC, ten of this method's conduction edges were within about 0.8 eV, as often high as low. MgO's was about 3 eV too low, and that of an oxide of Al and Ti 1.5 eV too high. So a change in the barrier for electrons between insulators was no better than predicting none.", "caveats": ["By our own rule, a cell is partly crystallised if its cations' strongest Bragg peak is over half a perfect crystal's. Glassy ones have 0.15 to 0.4 of it, and some lie between.", "The hybrid's gaps of these glasses can miss those of real films by about 2 eV either way. Silica's is 9.9 eV against a measured 8.9 (Afanas'ev and Stesmans, 2000), and MgO's barriers on GaN are 2.3 eV for holes and 0.1 for electrons, against a measured 1.2 and 2.8 (Supardan and colleagues, 2019)."], "quench_ps": 13.8, "partly_crystallised": false, "density_g_cm3": 2.592, "optical_permittivity_zz": 2.375, "gap_ev": {"r2scan": 5.432, "hse06": 6.571, "dielectric_dependent_pbe0": 9.074, "dielectric_dependent_pbe0_with_vibrations": 8.832}, "cations": {"Si": {"anions_around": 4.036, "median_bond_angstrom": 1.624}, "Zr": {"anions_around": 4.857, "median_bond_angstrom": 1.978}}, "largest_force_left_ev_angstrom": 0.027, "structure_from_learned_potential": {"lattice_angstrom": [[11.667, 0.0, 0.0], [0.0, 11.667, 0.0], [0.0, 0.0, 11.667]], "sites_fractional": [["Si", 0.8766, 0.0701, 0.4407], ["O", 0.4073, 0.1441, 0.9965], ["Si", 0.1744, 0.3435, 0.9997], ["Zr", 0.6779, 0.2656, 0.8786], ["Si", 0.0797, 0.7373, 0.7773], ["O", 0.9573, 0.5941, 0.4792], ["O", 0.5727, 0.8167, 0.0181], ["Si", 0.3088, 0.7896, 0.0512], ["Zr", 0.2399, 0.6327, 0.5855], ["O", 0.8717, 0.1959, 0.3856], ["Si", 0.9584, 0.6674, 0.1954], ["O", 0.8946, 0.4775, 0.6569], ["O", 0.3722, 0.9591, 0.6576], ["O", 0.6836, 0.3006, 0.4813], ["O", 0.5015, 0.9724, 0.8499], ["O", 0.2829, 0.0639, 0.1687], ["O", 0.7385, 0.5702, 0.4746], ["Si", 0.4528, 0.0395, 0.7377], ["O", 0.413, 0.255, 0.1883], ["O", 0.299, 0.6809, 0.2944], ["O", 0.6066, 0.846, 0.2471], ["Si", 0.3922, 0.2319, 0.8907], ["O", 0.154, 0.698, 0.4621], ["Si", 0.4984, 0.8424, 0.9021], ["Si", 0.4037, 0.1272, 0.1332], ["O", 0.7317, 0.145, 0.7785], ["Zr", 0.7117, 0.5152, 0.6342], ["O", 0.1185, 0.2286, 0.5438], ["O", 0.2807, 0.3135, 0.9135], ["O", 0.7423, 0.0762, 0.2166], ["O", 0.5105, 0.301, 0.8696], ["O", 0.2994, 0.0335, 0.4618], ["O", 0.7246, 0.297, 0.2515], ["O", 0.7293, 0.8863, 0.7177], ["Si", 0.023, 0.1876, 0.6357], ["O", 0.9486, 0.489, 0.8636], ["O", 0.3482, 0.5218, 0.5167], ["Si", 0.4803, 0.5157, 0.4811], ["Si", 0.3643, 0.6116, 0.1912], ["O", 0.4325, 0.2573, 0.5335], ["O", 0.0393, 0.8655, 0.8058], ["O", 0.2669, 0.3026, 0.3471], ["Si", 0.5276, 0.7904, 0.1503], ["Si", 0.7578, 0.2, 0.1555], ["O", 0.9436, 0.8081, 0.2026], ["Si", 0.3716, 0.9335, 0.5214], ["O", 0.0778, 0.6694, 0.898], ["O", 0.493, 0.9083, 0.4418], ["Si", 0.9371, 0.2179, 0.9858], ["O", 0.207, 0.7282, 0.7237], ["O", 0.3614, 0.7876, 0.5266], ["O", 0.9584, 0.2845, 0.7121], ["O", 0.3644, 0.8113, 0.9256], ["Zr", 0.6101, 0.0139, 0.303], ["Si", 0.1688, 0.7175, 0.3277], ["O", 0.5496, 0.1618, 0.3753], ["O", 0.377, 0.1492, 0.7773], ["O", 0.9546, 0.6053, 0.07], ["O", 0.0678, 0.26, 0.9702], ["O", 0.8638, 0.413, 0.386], ["Si", 0.8525, 0.5509, 0.3999], ["O", 0.0607, 0.0067, 0.1709], ["O", 0.1307, 0.4739, 0.9904], ["O", 0.5931, 0.7742, 0.5825], ["Si", 0.3119, 0.3437, 0.222], ["Si", 0.8903, 0.3889, 0.7828], ["O", 0.5492, 0.7635, 0.8007], ["O", 0.8594, 0.3043, 0.9069], ["O", 0.9508, 0.9792, 0.3671], ["O", 0.5124, 0.4089, 0.3963], ["O", 0.6819, 0.2172, 0.0409], ["Si", 0.9922, 0.5674, 0.6106], ["O", 0.8587, 0.6123, 0.2758], ["Si", 0.5428, 0.2791, 0.4467], ["Si", 0.1817, 0.9975, 0.1013], ["O", 0.9873, 0.6842, 0.6861], ["Si", 0.783, 0.3029, 0.3773], ["O", 0.748, 0.0212, 0.4683], ["Si", 0.6525, 0.7711, 0.7088], ["O", 0.1774, 0.0492, 0.9739], ["O", 0.0937, 0.106, 0.7209], ["O", 0.1927, 0.859, 0.0752], ["Si", 0.4988, 0.768, 0.4838], ["O", 0.3974, 0.8434, 0.1452], ["O", 0.7448, 0.3947, 0.7675], ["Zr", 0.2774, 0.2068, 0.4814], ["O", 0.1197, 0.5167, 0.621], ["O", 0.5079, 0.6446, 0.424], ["O", 0.2089, 0.3231, 0.1317], ["O", 0.2967, 0.6527, 0.0748], ["O", 0.92, 0.0998, 0.5763], ["O", 0.1343, 0.8521, 0.3121], ["O", 0.0836, 0.64, 0.25], ["Si", 0.025, 0.5577, 0.9574], ["O", 0.891, 0.2217, 0.1158], ["O", 0.4977, 0.6536, 0.1757], ["Si", 0.0176, 0.9113, 0.2633], ["O", 0.5066, 0.0493, 0.1769], ["O", 0.7258, 0.6563, 0.7208], ["O", 0.3542, 0.4756, 0.2129], ["Zr", 0.0606, 0.0207, 0.8584], ["O", 0.5488, 0.4989, 0.6008], ["O", 0.5583, 0.0664, 0.6507], ["Zr", 0.7229, 0.0389, 0.6503], ["O", 0.9269, 0.0906, 0.9323]]}, "structure_after_r2scan": {"lattice_angstrom": [[12.122, -0.077, 0.447], [-0.077, 11.398, -0.247], [0.447, -0.247, 11.82]], "sites_fractional": [["Si", 0.9122, 0.0767, 0.4843], ["O", 0.3889, 0.1297, 0.9857], ["Si", 0.1657, 0.3419, 0.9978], ["Zr", 0.6691, 0.2863, 0.9044], ["Si", 0.0876, 0.7397, 0.7771], ["O", 0.9606, 0.5952, 0.4872], ["O", 0.5453, 0.8053, 0.9789], ["Si", 0.2935, 0.7885, 0.0455], ["Zr", 0.239, 0.62, 0.5772], ["O", 0.8392, 0.161, 0.4126], ["Si", 0.9721, 0.6549, 0.2085], ["O", 0.8893, 0.4861, 0.6654], ["O", 0.3865, 0.9812, 0.6324], ["O", 0.6785, 0.3073, 0.4917], ["O", 0.4843, 0.9622, 0.8259], ["O", 0.2688, 0.0615, 0.1706], ["O", 0.75, 0.5571, 0.4784], ["Si", 0.4594, 0.0478, 0.724], ["O", 0.39, 0.2589, 0.1691], ["O", 0.2991, 0.6908, 0.2853], ["O", 0.5936, 0.8463, 0.1973], ["Si", 0.3907, 0.233, 0.8952], ["O", 0.1621, 0.6904, 0.4622], ["Si", 0.4679, 0.8313, 0.8754], ["Si", 0.3829, 0.1244, 0.1214], ["O", 0.6991, 0.1299, 0.8484], ["Zr", 0.7041, 0.4851, 0.6247], ["O", 0.1815, 0.274, 0.586], ["O", 0.278, 0.31, 0.9186], ["O", 0.7261, 0.083, 0.1875], ["O", 0.5055, 0.3072, 0.895], ["O", 0.3144, 0.0351, 0.4434], ["O", 0.7477, 0.2991, 0.2732], ["O", 0.6945, 0.8585, 0.7439], ["Si", 0.0666, 0.2179, 0.6408], ["O", 0.9445, 0.4976, 0.8684], ["O", 0.3578, 0.517, 0.5059], ["Si", 0.4883, 0.514, 0.4701], ["Si", 0.3527, 0.6123, 0.1768], ["O", 0.4411, 0.2575, 0.5245], ["O", 0.0594, 0.8749, 0.8071], ["O", 0.2564, 0.3053, 0.3421], ["Si", 0.51, 0.7865, 0.114], ["Si", 0.7573, 0.2172, 0.1573], ["O", 0.9483, 0.796, 0.2321], ["Si", 0.3832, 0.9389, 0.5016], ["O", 0.0804, 0.6734, 0.8957], ["O", 0.5065, 0.9059, 0.4239], ["Si", 0.9313, 0.2222, 0.9732], ["O", 0.21, 0.7228, 0.7153], ["O", 0.3697, 0.7914, 0.5154], ["O", 0.9767, 0.3006, 0.714], ["O", 0.3383, 0.8122, 0.9159], ["Zr", 0.5929, 0.0141, 0.2624], ["Si", 0.1718, 0.7159, 0.3305], ["O", 0.5667, 0.1602, 0.365], ["O", 0.3899, 0.1608, 0.7731], ["O", 0.9664, 0.6072, 0.0779], ["O", 0.0623, 0.2582, 0.9607], ["O", 0.8804, 0.3895, 0.4175], ["Si", 0.8685, 0.5333, 0.4125], ["O", 0.0538, 0.0042, 0.1978], ["O", 0.1256, 0.4729, 0.9792], ["O", 0.5903, 0.7758, 0.5718], ["Si", 0.2898, 0.3447, 0.2139], ["Si", 0.8897, 0.3959, 0.7835], ["O", 0.5035, 0.7388, 0.7725], ["O", 0.8571, 0.3077, 0.903], ["O", 0.9506, 0.9676, 0.3983], ["O", 0.5253, 0.4039, 0.3829], ["O", 0.679, 0.2696, 0.0678], ["Si", 0.9902, 0.5714, 0.6156], ["O", 0.8822, 0.5795, 0.2853], ["Si", 0.5522, 0.2794, 0.4405], ["Si", 0.1656, 0.9965, 0.1132], ["O", 0.9935, 0.6915, 0.6938], ["Si", 0.789, 0.2879, 0.3977], ["O", 0.835, 0.035, 0.5927], ["Si", 0.6224, 0.7482, 0.7002], ["O", 0.1573, 0.053, 0.9931], ["O", 0.108, 0.1205, 0.7222], ["O", 0.181, 0.8555, 0.0843], ["Si", 0.504, 0.7678, 0.4754], ["O", 0.3862, 0.8445, 0.126], ["O", 0.7482, 0.3831, 0.7673], ["Zr", 0.2937, 0.2159, 0.4729], ["O", 0.1114, 0.5144, 0.615], ["O", 0.5179, 0.6418, 0.4108], ["O", 0.1889, 0.3271, 0.1301], ["O", 0.2855, 0.6489, 0.0683], ["O", 0.0145, 0.1522, 0.5305], ["O", 0.1331, 0.8512, 0.325], ["O", 0.0935, 0.6331, 0.2535], ["Si", 0.0264, 0.5606, 0.9558], ["O", 0.8851, 0.2261, 0.1041], ["O", 0.4818, 0.6493, 0.1464], ["Si", 0.0179, 0.9049, 0.289], ["O", 0.4872, 0.0572, 0.1609], ["O", 0.6912, 0.6319, 0.7124], ["O", 0.3374, 0.477, 0.205], ["Zr", 0.0722, 0.0357, 0.859], ["O", 0.5491, 0.4975, 0.5857], ["O", 0.5776, 0.0766, 0.6566], ["Zr", 0.7153, 0.0237, 0.7141], ["O", 0.9251, 0.0912, 0.9151]]}, "run_times": ["r²SCAN and HSE06 on the channel's crystal in our DFT code (8 atoms): 8 s on 16 vCPUs (Intel Xeon).", "melt, quench and vibrations of the glass with PET-MAD, 6 runs (105 atoms): 2,096 to 2,919 s each on 4 vCPUs (AMD EPYC).", "r²SCAN relaxation of the glass in our DFT code, 6 runs (105 atoms): 147 to 298 s each on 16 vCPUs (AMD EPYC, Intel Xeon).", "levels of the glass in our DFT code, once with HSE06 and twice with dielectric-dependent PBE0, 6 runs (105 atoms): 172 to 448 s each on 16 vCPUs (AMD EPYC, Intel Xeon).", "melt and quench of the insulator on the channel with PET-MAD, 10 runs (285 atoms): 717 to 1,153 s each on 16 vCPUs (AMD EPYC, Intel Xeon).", "r²SCAN relaxation of the stack in our DFT code, 10 runs (381 atoms): 196 to 439 s each on 16 vCPUs (Intel Xeon)."]}